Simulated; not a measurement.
{"material": "amorphous Si₅₆H₃₄N₁₀ at 2.216 g/cm³", "family": "covalent amorphous films", "design": {"base": "Si", "second": "N", "second_percent": 10, "third": "H", "third_percent": 34, "fourth": null, "fourth_percent": 0, "packing": 99}, "nominal_atomic_percent": {"H": 34.0, "N": 10.0, "Si": 56.0}, "method": "One cell of this glass, which learned potentials quenched from the melt and DFT then relaxed. One cell's values scatter about the glass's. Springs hindered gas molecules from forming while it was hot, and where there is Si they also hinder any O from bonding to C or H. The density is an input. So fast a quench leaves far more dangling bonds than a real film has, and the composition may really crystallise or unmix. VASP then calculated the cells in r²SCAN+rVV10 at one k-point, without spin. A cell counts as relaxed if no force is over 0.15 eV/Å. A learned potential proposes how the ions follow a strain or a field, and directions in which it slides are pinned. That can leave one cell's modulus a fifth too high. The moduli are Voigt's averages, an upper bound. Neighbours are counted within 0.4 Å of the sum of their covalent radii but not across four-membered rings, and their means are over the atoms other than hydrogen. The mean bond length averages each kind of bond's median, and leaves out bonds to hydrogen. The formation energy is from the elements' crystals and molecules, whose runs had their own cutoff and k-meshes, with no correction. The electrons' responses are plain r²SCAN's. The spectrum is of independent electrons on a finer mesh, with the empty bands raised by HSE06's shift. The index is at 633 nm, from ε∞ in a finite field, with that spectrum's dispersion. A defect's absorption can pull a cell's index below √ε∞.", "check_against_measurements": {"summary": "Against measurements on deposited films, at their measured densities, this method's mean error, and its root-mean-square error in a change, were: Young's modulus 15% high and 31% (9 cases, and 4 with no value); index 31% high and 76% (10 cases, and 7 with no value); dielectric constant κ 4% low and 23% (13 cases, and 1 with no value). Over amorphous materials of all sorts, they were 1% high and 2% for 50 bond lengths, and 1% high and 13% for 53 coordination numbers. The index did no better than predicting no change. No formation energy or thermal conductivity was compared.", "properties": {"Young's modulus": {"bar": "missed, with an error in a change of 31%, against a bar of 22% and 143% for predicting no change", "least_change_taken_as_resolved": "37%"}, "dielectric constant κ": {"bar": "missed, with an error in a change of 23%, against a bar of 15% and 40% for predicting no change", "least_change_taken_as_resolved": "27%"}, "mean bond length": {"bar": "missed, with an error in a change of 2.7% among films, against a bar of 2% and 22% for predicting no change", "least_change_taken_as_resolved": "4%"}, "mean coordination number": {"bar": "missed, with an error in a change of 13% (15% among films), against a bar of 10% and 69% for predicting no change", "least_change_taken_as_resolved": "17%"}}, "failed": {"refractive index": "an error in a change of 76%, against a bar of 3.5% and 18% for predicting no change"}}, "atoms_in_the_cell": {"H": 45, "N": 13, "Si": 74}, "density_g_per_cm3": 2.216, "youngs_modulus_gpa": 98.149, "mean_coordination": 3.885, "mean_bond_length_angstrom": 2.168, "formation_energy_ev_per_atom": -0.008, "pressure_gpa": 4.188, "bulk_modulus_gpa": 72.731, "shear_modulus_gpa": 38.487, "failures": [], "structure_from_the_learned_potential": {"cubic_cell_side_angstrom": 12.0, "positions_angstrom": {"H": [[3.561, 4.855, 0.444], [7.964, 0.922, 9.772], [6.708, 0.01, 11.548], [11.614, 3.324, 2.04], [0.281, 10.828, 2.76], [4.618, 4.915, 10.748], [11.964, 8.529, 6.507], [2.801, 9.205, 7.788], [3.152, 10.035, 10.938], [0.947, 5.17, 1.293], [10.231, 7.343, 5.348], [4.239, 1.574, 9.216], [1.012, 1.206, 4.288], [6.599, 5.653, 3.975], [3.127, 4.68, 10.262], [9.701, 9.787, 5.517], [2.197, 6.71, 0.824], [6.213, 8.693, 11.076], [2.888, 2.494, 3.688], [6.231, 1.33, 8.145], [0.923, 10.042, 10.308], [7.768, 8.507, 5.954], [11.655, 11.323, 6.387], [11.455, 5.694, 9.268], [0.846, 9.893, 0.661], [3.63, 11.762, 0.526], [5.517, 2.997, 4.268], [2.297, 5.706, 3.257], [10.283, 3.485, 9.69], [2.94, 6.41, 7.856], [11.116, 10.714, 4.562], [3.976, 0.242, 2.947], [5.958, 9.685, 0.562], [0.462, 1.169, 2.228], [5.41, 2.073, 11.701], [0.164, 8.468, 4.422], [0.958, 1.176, 9.711], [6.157, 2.402, 9.964], [9.002, 8.259, 3.49], [8.407, 0.495, 7.788], [4.212, 4.255, 8.378], [1.547, 6.522, 9.243], [10.906, 0.694, 3.278], [2.175, 0.234, 2.48], [11.904, 1.799, 6.135]], "N": [[8.25, 4.534, 5.613], [6.326, 9.96, 3.198], [9.945, 3.027, 7.167], [6.441, 0.664, 3.687], [7.914, 3.158, 3.279], [9.349, 5.784, 7.811], [7.211, 1.933, 5.928], [8.8, 11.172, 3.412], [7.497, 3.623, 8.23], [9.676, 0.752, 5.507], [7.439, 11.065, 5.858], [10.565, 3.3, 4.464], [9.453, 5.629, 3.425]], "Si": [[1.893, 2.427, 0.058], [6.037, 5.325, 10.749], [0.486, 5.266, 6.466], [3.747, 0.179, 9.392], [8.489, 7.269, 0.804], [9.43, 9.09, 8.498], [8.537, 9.675, 6.411], [6.697, 5.815, 0.969], [9.135, 7.075, 4.372], [10.186, 6.004, 1.886], [9.821, 1.11, 0.57], [0.346, 11.061, 7.669], [1.752, 2.441, 4.641], [1.837, 3.964, 10.279], [5.73, 10.738, 6.614], [8.646, 11.317, 1.669], [9.586, 6.625, 10.897], [6.783, 2.246, 4.278], [8.568, 6.943, 8.853], [3.287, 7.718, 0.799], [1.705, 10.995, 3.102], [0.124, 4.135, 4.435], [4.999, 6.854, 2.149], [0.425, 5.743, 2.763], [8.211, 0.628, 6.348], [11.298, 8.236, 1.423], [2.501, 10.794, 5.267], [5.348, 2.493, 1.125], [2.467, 0.032, 7.425], [4.207, 0.241, 5.664], [7.213, 11.163, 4.047], [2.867, 8.793, 6.344], [2.414, 2.253, 6.856], [7.341, 5.991, 5.237], [7.328, 3.609, 1.658], [0.439, 5.137, 11.65], [10.746, 11.774, 10.965], [6.271, 6.758, 8.923], [5.282, 0.559, 2.343], [8.761, 4.271, 7.229], [5.121, 8.751, 3.581], [9.366, 9.381, 0.686], [11.718, 8.677, 7.977], [0.852, 8.007, 3.178], [5.116, 8.618, 5.904], [11.873, 2.092, 1.248], [9.079, 4.119, 4.147], [7.37, 11.655, 10.254], [11.034, 6.235, 7.93], [10.969, 2.821, 8.548], [1.047, 3.674, 8.097], [5.703, 6.542, 6.675], [9.15, 10.196, 10.516], [2.385, 6.525, 6.475], [3.439, 3.717, 1.396], [5.647, 10.843, 8.949], [10.545, 2.21, 5.792], [1.249, 7.917, 9.652], [6.352, 10.706, 1.551], [11.795, 7.331, 11.363], [2.672, 0.281, 11.501], [4.075, 5.24, 5.58], [11.651, 0.721, 9.125], [2.89, 9.067, 2.672], [0.792, 10.885, 11.536], [10.2, 11.787, 4.172], [6.411, 2.558, 7.339], [7.187, 3.46, 9.96], [5.43, 8.693, 9.804], [10.218, 4.64, 11.925], [4.32, 3.51, 7.09], [3.746, 5.197, 3.242], [8.639, 2.959, 11.823], [3.278, 8.585, 10.648]]}}, "structure_relaxed_by_dft": {"cubic_cell_side_angstrom": 12.0, "positions_angstrom": {"H": [[3.58, 4.871, 0.442], [8.005, 0.898, 9.713], [6.728, 0.099, 11.538], [11.617, 3.3, 2.072], [0.297, 10.876, 2.764], [4.597, 4.84, 10.758], [11.877, 8.464, 6.534], [2.765, 9.196, 7.815], [3.145, 10.019, 10.987], [1.005, 4.839, 0.953], [10.262, 7.415, 5.353], [4.225, 1.567, 9.2], [0.95, 1.227, 4.257], [6.616, 5.697, 3.972], [3.114, 4.729, 10.249], [9.8, 9.952, 5.575], [2.124, 6.702, 0.876], [6.259, 8.623, 11.075], [2.862, 2.522, 3.702], [6.205, 1.303, 8.102], [0.948, 10.097, 10.218], [7.901, 8.539, 5.844], [11.695, 11.318, 6.329], [11.398, 5.504, 9.34], [0.909, 9.849, 0.602], [3.663, 11.736, 0.498], [5.544, 3.05, 4.227], [2.202, 5.774, 3.128], [10.244, 3.434, 9.73], [3.05, 6.457, 7.881], [11.138, 10.76, 4.536], [3.973, 0.323, 2.909], [5.883, 9.744, 0.55], [0.437, 1.083, 2.184], [5.398, 2.139, 11.702], [0.164, 8.836, 4.485], [0.978, 1.139, 9.678], [6.137, 2.36, 9.954], [8.999, 8.252, 3.468], [8.42, 0.517, 7.79], [4.216, 4.251, 8.331], [1.516, 6.511, 9.246], [10.862, 0.75, 3.233], [2.224, 0.259, 2.441], [11.937, 1.815, 6.171]], "N": [[8.277, 4.536, 5.605], [6.313, 9.972, 3.2], [9.935, 3.016, 7.195], [6.448, 0.685, 3.665], [7.958, 3.178, 3.252], [9.325, 5.764, 7.854], [7.222, 1.953, 5.902], [8.796, 11.2, 3.402], [7.462, 3.602, 8.211], [9.687, 0.783, 5.49], [7.444, 11.078, 5.852], [10.606, 3.33, 4.504], [9.547, 5.64, 3.446]], "Si": [[1.902, 2.409, 0.049], [6.008, 5.276, 10.739], [0.494, 5.268, 6.622], [3.76, 0.153, 9.38], [8.423, 7.291, 0.831], [9.389, 9.082, 8.495], [8.596, 9.725, 6.394], [6.659, 5.819, 0.961], [9.184, 7.095, 4.379], [10.149, 6.023, 1.843], [9.824, 1.116, 0.549], [0.324, 11.009, 7.638], [1.711, 2.447, 4.642], [1.857, 3.95, 10.261], [5.737, 10.736, 6.647], [8.667, 11.306, 1.653], [9.531, 6.634, 10.932], [6.804, 2.272, 4.248], [8.525, 6.941, 8.868], [3.23, 7.7, 0.847], [1.73, 11.032, 3.086], [0.146, 4.221, 4.569], [4.966, 6.856, 2.168], [0.454, 5.827, 2.886], [8.23, 0.656, 6.344], [11.296, 8.153, 1.515], [2.628, 10.755, 5.213], [5.358, 2.536, 1.135], [2.466, 11.984, 7.42], [4.258, 0.283, 5.658], [7.213, 11.18, 4.042], [2.878, 8.773, 6.379], [2.371, 2.2, 6.859], [7.385, 5.996, 5.231], [7.355, 3.63, 1.636], [0.384, 5.052, 11.59], [10.759, 11.763, 10.954], [6.224, 6.732, 8.918], [5.295, 0.575, 2.314], [8.751, 4.266, 7.238], [5.096, 8.766, 3.601], [9.389, 9.357, 0.701], [11.676, 8.626, 8.015], [0.777, 8.082, 3.349], [5.144, 8.614, 5.932], [11.877, 2.083, 1.26], [9.127, 4.129, 4.145], [7.395, 11.665, 10.27], [11.02, 6.222, 8.074], [10.948, 2.796, 8.589], [1.051, 3.602, 8.14], [5.719, 6.513, 6.654], [9.161, 10.177, 10.53], [2.414, 6.5, 6.52], [3.419, 3.728, 1.384], [5.669, 10.816, 8.986], [10.571, 2.226, 5.818], [1.216, 7.904, 9.694], [6.369, 10.714, 1.549], [11.771, 7.278, 11.408], [2.684, 0.257, 11.491], [4.07, 5.217, 5.565], [11.659, 0.694, 9.093], [2.854, 9.06, 2.705], [0.81, 10.853, 11.502], [10.201, 11.82, 4.152], [6.384, 2.542, 7.306], [7.163, 3.428, 9.94], [5.406, 8.66, 9.84], [10.168, 4.625, 11.914], [4.279, 3.46, 7.057], [3.673, 5.206, 3.233], [8.621, 2.942, 11.779], [3.251, 8.562, 10.694]]}}, "run_times": ["melt and quenches on learned NEPs in LAMMPS, and an anneal on PET-MAD-S 1.6, 6 runs (131 to 132 atoms): 3,626 to 6,502 s each on 4 vCPUs (AMD EPYC, Intel Xeon).", "r²SCAN+rVV10 relaxation in VASP, 6 runs (131 to 132 atoms): 619 to 3,631 s each on 16 vCPUs (AMD EPYC).", "r²SCAN response to a field in VASP, 4 runs (131 to 132 atoms): 948 to 3,359 s each on 16 vCPUs (AMD EPYC, Intel Xeon).", "r²SCAN+rVV10 force constants in VASP, 3 runs (131 to 132 atoms): 494 to 1,090 s each on 16 vCPUs (AMD EPYC, Intel Xeon).", "r²SCAN+rVV10 elastic constants in VASP, 6 runs (131 to 132 atoms): 899 to 2,842 s each on 16 vCPUs (AMD EPYC, Intel Xeon).", "HSE06 levels in VASP, 4 runs (131 to 132 atoms): 99 to 187 s each on 16 vCPUs (AMD EPYC, Intel Xeon).", "r²SCAN optical spectrum in VASP, 4 runs (131 to 132 atoms): 578 to 824 s each on 16 vCPUs (AMD EPYC, Intel Xeon).", "r²SCAN+rVV10 force constants in VASP, with no result: 529 s on 16 vCPUs (AMD EPYC)."]}